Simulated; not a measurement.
{"conductor": "Cu (fcc)", "boundary": "Σ33 (554)[1-10] symmetric tilt boundary", "disorientation_deg": 59.0, "series": ["The resistance of grain boundaries in Cu (fcc): symmetric tilt about [1-10]", "The resistance of the Σ33 (554)[1-10] symmetric tilt boundary in cubic conductors"], "method": "Landauer transmission at zero bias between two semi-infinite perfect crystals, from plane-wave PAW DFT in our DFT code, in r²SCAN, PBEsol and LAK (the meta-GGA of Lebeda, Aschebrock and Kümmel), all on one structure. The junction's potential comes from a slab of 264 atoms, with about 15 Å or more of each crystal, k-points that span 38 Å or more, a Gaussian smearing of 0.1 eV and no search for lower electronic states. Each crystal's potential comes from a bulk run of its own. The plane waves fade out smoothly around 450 eV in r²SCAN, 360 eV in PBEsol and 570 eV in LAK. The conductance per area, G, is averaged over the electrons' energies at 300 K, with the atoms at rest, and is summed over 1,105 inequivalent k-points in r²SCAN, which the program refined. With G₁ and G₂ the perfect crystals' ballistic conductances, the specific resistance is 1/G − (1/G₁ + 1/G₂)/2, a formula that takes the arriving electrons' directions to be randomised. 1 fΩ m² is 10⁻¹⁵ Ω m². In r²SCAN, PBEsol and LAK we left out the program's second self-consistent run, at 300 K and on refined k-points.", "structure_found_by": "The clean boundary is flat, ordered and at 0 K. 9,607 trials on interatomic potentials, ranked by the learned potential PET-MAD, proposed its forms. r²SCAN relaxed the best in a periodic bicrystal, whose boundaries are about 17 Å apart, and this is the lowest that ended soundly, or the simplest that ties with it. It was then set between two perfect crystals at r²SCAN's lattice, which were held at the offset of that bicrystal's grains, and r²SCAN relaxed the 28 Å between them again, in a slab with about 7 Å or more of each.", "tests": "On 15 ordered grain boundaries in 11 conductors, 25 Å of each crystal in the slab changed the resistance by at most 0.5%. Relaxing a region about 10 Å thicker around each of those boundaries changed its resistance by at most 2%. As a second code, SIESTA with TBtrans repeated 200 of our smaller ordered boundaries in PBEsol, on the same structures and by the same formula. Of those, 95 had a guest, and 183 were drawn at random. It gave no result on 2 more. Our DFT code's whole resistance differed from SIESTA's by a median 1.3%, and by at most 20%.", "lab_check": "This method missed its lab check. As a share of what measured polycrystals show for each boundary crossed, which is itself uncertain by up to twofold, the median resistance of clean coincidence boundaries was about 90% in Al, 20% in Cu and 20% in Ni. Against less certain measurements it was about 50% in Au and 80% in Mo. Aluminium's coherent twin resisted 9 times as much as in its one measurement, in each of two programs. Earlier studies by this method missed too, as real boundaries in bulk metals resisted more than the calculated ones.", "results": {"r²SCAN": {"specific_resistance_fOhm_m2": 0.113, "conductance_per_fOhm_m2": 0.9906, "perfect_crystal's_ballistic_conductance_per_fOhm_m2": 1.12, "percent_of_channels_reflected": 11.2, "program's_estimate_of_the_k_sum's_error_in_the_conductance_percent": 0.2}, "PBEsol": {"specific_resistance_fOhm_m2": 0.114, "conductance_per_fOhm_m2": 0.9893, "perfect_crystal's_ballistic_conductance_per_fOhm_m2": 1.11, "percent_of_channels_reflected": 11.3, "program's_estimate_of_the_k_sum's_error_in_the_conductance_percent": 0.2}, "LAK": {"specific_resistance_fOhm_m2": 0.115, "conductance_per_fOhm_m2": 0.9878, "perfect_crystal's_ballistic_conductance_per_fOhm_m2": 1.11, "percent_of_channels_reflected": 11.4, "program's_estimate_of_the_k_sum's_error_in_the_conductance_percent": 0.2}}, "range_across_methods_as_percent_of_their_mean": 1.9, "resistivity_that_one_such_boundary_across_a_line_every_10_nm_would_add_uOhm_cm": {"r²SCAN": 1.13, "PBEsol": 1.14, "LAK": 1.15}, "the_boundary": {"about": "In r²SCAN, for the clean boundary in the periodic bicrystal. A bond joins atoms within 3.05 Å. An atom is disturbed if its neighbours lie, as a root mean square, over a tenth of the shortest bond from their places in either grain. The grains are distorted even in their middles, so the bicrystal's two boundaries interact. ", "lattice_constants_A": [3.576, 3.576, 3.576], "energy_J_m2": 0.562, "excess_volume_A3_per_A2": 0.22, "repeat's_area_A2": 51.9, "the_boundary's_plane_is": "a glide plane", "disturbed_atoms_per_nm2": 34.7, "net_bonds_missing_per_nm2": 3.9, "shortest_distances_A": {"bicrystal": {"Cu–Cu": 2.36}, "bulk": {"Cu–Cu": 2.53}}}, "its_electrons": {"method": "r²SCAN", "percent_reflected_at_0.15_eV_below_the_Fermi_level_at_it_and_0.15_eV_above": [11, 11, 11], "least_and_most_Bader_charge_e": {"between_the_crystals": {"Cu": [-0.03, 0.03]}, "in_the_lower_crystal": {"Cu": 0.0}}}, "structure": {"repeat_in_the_plane_A": [[2.5284, 0.0, 0.0], [0.0, 20.5406, 0.0]], "lower_crystal": {"fills_the_heights_below_A": 2.312, "vectors_A": [[-2.5284, 0.0, 0.0], [0.0, -20.5406, 0.0], [1.2642, 2.1785, 0.2201]], "atoms_A": [["Cu", 1.896, 14.316, 8.144]]}, "atoms_between_A": [["Cu", 1.896, 19.292, 2.434], ["Cu", 0.632, 0.92, 2.66], ["Cu", 1.896, 3.097, 2.87], ["Cu", 0.632, 5.278, 3.082], ["Cu", 1.896, 7.459, 3.298], ["Cu", 0.632, 9.641, 3.515], ["Cu", 1.896, 11.826, 3.732], ["Cu", 0.632, 14.014, 3.948], ["Cu", 1.896, 16.199, 4.177], ["Cu", 0.632, 18.366, 4.426], ["Cu", 1.896, -0.015, 4.668], ["Cu", 0.632, 2.16, 4.868], ["Cu", 1.896, 4.342, 5.068], ["Cu", 0.632, 6.524, 5.277], ["Cu", 1.896, 8.704, 5.492], ["Cu", 0.632, 10.889, 5.702], ["Cu", 1.896, 13.083, 5.911], ["Cu", 0.632, 15.273, 6.137], ["Cu", 1.896, 17.443, 6.408], ["Cu", 0.632, 19.588, 6.685], ["Cu", 1.896, 1.224, 6.872], ["Cu", 0.632, 3.41, 7.057], ["Cu", 1.896, 5.595, 7.259], ["Cu", 0.632, 7.772, 7.475], ["Cu", 1.896, 9.952, 7.681], ["Cu", 0.632, 12.146, 7.872], ["Cu", 1.896, 14.346, 8.086], ["Cu", 0.632, 16.521, 8.368], ["Cu", 1.896, 18.644, 8.717], ["Cu", 0.632, 0.286, 8.886], ["Cu", 1.896, 2.481, 9.05], ["Cu", 0.632, 4.674, 9.239], ["Cu", 1.896, 6.85, 9.462], ["Cu", 0.632, 9.018, 9.672], ["Cu", 1.896, 11.21, 9.84], ["Cu", 0.632, 13.412, 10.022], ["Cu", 1.896, 15.601, 10.291], ["Cu", 0.632, 17.68, 10.777], ["Cu", 1.896, 19.875, 10.905], ["Cu", 0.632, 1.554, 11.042], ["Cu", 1.896, 3.765, 11.212], ["Cu", 0.632, 5.945, 11.446], ["Cu", 1.896, 8.1, 11.687], ["Cu", 0.632, 10.288, 11.823], ["Cu", 1.896, 12.502, 11.968], ["Cu", 0.632, 14.701, 12.176], ["Cu", 1.896, 16.707, 12.909], ["Cu", 0.632, 18.926, 12.949], ["Cu", 1.896, 0.629, 13.026], ["Cu", 0.632, 2.882, 13.175], ["Cu", 1.896, 5.075, 13.416], ["Cu", 0.632, 7.211, 13.73], ["Cu", 1.896, 9.395, 13.841], ["Cu", 0.632, 11.605, 13.911], ["Cu", 1.896, 13.891, 14.073], ["Cu", 0.632, 20.279, 15.039], ["Cu", 1.896, 18.034, 15.039], ["Cu", 1.896, 1.994, 15.104], ["Cu", 0.632, 15.785, 15.136], ["Cu", 0.632, 4.277, 15.38], ["Cu", 1.896, 6.383, 15.804], ["Cu", 0.632, 8.563, 15.896], ["Cu", 1.896, 10.753, 15.925], ["Cu", 0.632, 12.957, 15.909], ["Cu", 0.632, 2.687, 17.108], ["Cu", 1.896, 0.483, 17.092], ["Cu", 0.632, 18.833, 17.121], ["Cu", 1.896, 16.654, 17.213], ["Cu", 0.632, 14.547, 17.637], ["Cu", 0.632, 5.515, 17.881], ["Cu", 1.896, 12.264, 17.913], ["Cu", 1.896, 7.764, 17.978], ["Cu", 0.632, 10.009, 17.978], ["Cu", 1.896, 3.621, 18.944], ["Cu", 0.632, 1.334, 19.106], ["Cu", 1.896, 19.665, 19.176], ["Cu", 0.632, 17.481, 19.287], ["Cu", 1.896, 15.345, 19.601], ["Cu", 0.632, 13.152, 19.842], ["Cu", 1.896, 10.899, 19.991], ["Cu", 0.632, 8.656, 20.068], ["Cu", 1.896, 6.437, 20.108], ["Cu", 0.632, 4.431, 20.841], ["Cu", 1.896, 2.231, 21.049], ["Cu", 0.632, 0.018, 21.194], ["Cu", 1.896, 18.37, 21.33], ["Cu", 0.632, 16.216, 21.571], ["Cu", 1.896, 14.036, 21.805], ["Cu", 0.632, 11.824, 21.975], ["Cu", 1.896, 9.605, 22.112], ["Cu", 0.632, 7.41, 22.24], ["Cu", 1.896, 5.331, 22.726], ["Cu", 0.632, 3.142, 22.995], ["Cu", 1.896, 0.94, 23.177], ["Cu", 0.632, 19.288, 23.345], ["Cu", 1.896, 17.12, 23.555], ["Cu", 0.632, 14.944, 23.778], ["Cu", 1.896, 12.751, 23.967], ["Cu", 0.632, 10.556, 24.131], ["Cu", 1.896, 8.373, 24.3], ["Cu", 0.632, 6.251, 24.649], ["Cu", 1.896, 4.075, 24.931], ["Cu", 0.632, 1.876, 25.145], ["Cu", 1.896, 20.222, 25.336], ["Cu", 0.632, 18.042, 25.542], ["Cu", 1.896, 15.865, 25.758], ["Cu", 0.632, 13.68, 25.96], ["Cu", 1.896, 11.494, 26.145], ["Cu", 0.632, 9.318, 26.332], ["Cu", 1.896, 7.172, 26.609], ["Cu", 0.632, 5.003, 26.88], ["Cu", 1.896, 2.813, 27.106], ["Cu", 0.632, 0.619, 27.315], ["Cu", 1.896, 18.975, 27.525], ["Cu", 0.632, 16.794, 27.74], ["Cu", 1.896, 14.612, 27.949], ["Cu", 0.632, 12.43, 28.149], ["Cu", 1.896, 10.255, 28.349], ["Cu", 0.632, 8.096, 28.591], ["Cu", 1.896, 5.928, 28.84], ["Cu", 0.632, 3.743, 29.069], ["Cu", 1.896, 1.556, 29.285], ["Cu", 0.632, 19.911, 29.502], ["Cu", 1.896, 17.73, 29.719], ["Cu", 0.632, 15.548, 29.935], ["Cu", 1.896, 13.367, 30.147], ["Cu", 0.632, 11.19, 30.357], ["Cu", 1.896, 9.021, 30.583]], "upper_crystal": {"fills_the_heights_above_A": 30.704, "vectors_A": [[2.5284, 0.0, 0.0], [0.0, 20.5406, 0.0], [-1.2642, -2.1785, 0.2201]], "atoms_A": [["Cu", 0.632, 6.224, 24.653]]}}, "run_times": ["r²SCAN relaxation between two leads, in our DFT code (192 atoms): 856 s on 32 vCPUs (AMD EPYC).", "r²SCAN transmission in our DFT code, in which at least one calculation stopped for want of memory: 1,878 s on 32 vCPUs (Intel Xeon).", "r²SCAN transmission in our DFT code (264 atoms): 376 s on one H100.", "PBEsol transmission in our DFT code, in which at least one calculation stopped for want of memory (264 atoms): 617 s on 32 vCPUs (Intel Xeon).", "PBEsol transmission in our DFT code (264 atoms): 427 s on one H100.", "LAK transmission in our DFT code, in which at least one calculation stopped for want of memory: 207 s on 32 vCPUs (AMD EPYC).", "LAK transmission in our DFT code (264 atoms): 518 s on one H100."]}